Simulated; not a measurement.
{"material": "CuZn(110) on MoSi₂(110) (molybdenum disilicide structure)", "family": "metal films on silicides and a germanide", "design": {"metal": "CuZn(110)", "substrate": "MoSi2(110)"}, "interface": "CuZn(110) on MoSi₂(110) (molybdenum disilicide structure)", "metal_structure": "caesium chloride", "model": "A clean film on a clean face, at 0 K. It is strained to a common cell with at least six of its atoms to a layer, and never to a smaller one or a multiple of that, even where the two lattices match, so it usually meets the face at many different sites. The work of adhesion is the work to part them, or twice the metal's surface energy if that is less. The contact angle follows from it by the Young–Dupré equation.", "method": "r²SCAN+rVV10 with PAW at 450 eV, in the DFT code. The learned potential PET-MAD searched for the face's reconstruction and the film's placing, and DFT relaxed the lowest that it found, with the ceramic's lower half held and the film's outer layers rigid. There is no dipole correction. Each material's crystal and surface energy, and an insulator's band edges, were calculated once beforehand, and aren't among this design's timed runs.", "check_against_measurements": {"summary": "No measurement of wetting was found for these crystals, so the values are unchecked. On insulating oxides and halides, the same method's changes were 0.73 J/m² off, against 0.84 for predicting none.", "properties": {}}, "warnings": ["The film is perfectly ordered, and none of its elements is let gather at a face. Its contact angle is only formal."], "work_of_adhesion_J_per_m2": 2.95, "work_to_part_J_per_m2": 2.95, "work_to_part_before_sides_relax_J_per_m2": 3.25, "work_to_part_by_PET_MAD_J_per_m2": 2.51, "contact_angle_degrees": 34, "metal_surface_energy_J_per_m2": 1.61, "ceramic_surface_energy_mean_of_both_faces_J_per_m2": 2.56, "first_layer_above_highest_ceramic_atom_angstrom": 2.15, "first_layer_to_nearest_ceramic_atom": {"Cu–Mo": {"least_angstrom": 2.88, "mean_angstrom": 2.93}, "Cu–Si": {"least_angstrom": 2.33, "mean_angstrom": 2.35}, "Zn–Mo": {"least_angstrom": 2.57, "mean_angstrom": 2.77}, "Zn–Si": {"least_angstrom": 2.65, "mean_angstrom": 2.93}}, "in_the_top_angstrom_of_a_cell_of_the_bare_face": "2 Si and 1 Mo", "area_angstrom2": 70.6, "film_principal_strains": [0.0352, -0.048], "angle_as_laid_between_film_shortest_in_plane_bond_and_face_shortest_repeat_degrees": 7.6, "k_mesh": [3, 3, 1], "crystals": ["MoSi₂ is indexed in I4/mmm, with a = 3.197 Å, c = 7.811 Å, as DFT relaxed it. It started from the Crystallography Open Database's entry 1010282, which PET-MAD relaxed first.", "CuZn is indexed in Pm-3m, with a = 2.906 Å, as DFT relaxed it. It started from the Crystallography Open Database's entry 9008814, which PET-MAD relaxed first."], "structure_relaxed_by_PET_MAD": {"cell_angstrom": [[-0.016, 7.826, 0.0], [-9.025, 0.0, 0.0], [0.0, 0.0, 26.218]], "elements": ["Mo", "Mo", "Mo", "Mo", "Si", "Si", "Si", "Si", "Si", "Si", "Si", "Si", "Mo", "Mo", "Mo", "Mo", "Si", "Si", "Si", "Si", "Si", "Si", "Si", "Si", "Mo", "Mo", "Mo", "Mo", "Si", "Si", "Si", "Si", "Si", "Si", "Si", "Si", "Mo", "Mo", "Mo", "Mo", "Si", "Si", "Si", "Si", "Si", "Si", "Si", "Si", "Zn", "Zn", "Zn", "Zn", "Zn", "Zn", "Cu", "Cu", "Cu", "Cu", "Cu", "Cu", "Zn", "Zn", "Zn", "Zn", "Zn", "Zn", "Cu", "Cu", "Cu", "Cu", "Cu", "Cu", "Zn", "Zn", "Zn", "Zn", "Zn", "Zn", "Cu", "Cu", "Cu", "Cu", "Cu", "Cu", "Zn", "Zn", "Zn", "Zn", "Zn", "Zn", "Cu", "Cu", "Cu", "Cu", "Cu", "Cu"], "positions_angstrom": [[-3.395, 5.869, 5.577], [-1.13, 1.956, 5.577], [-7.908, 5.869, 5.577], [-5.643, 1.956, 5.577], [-1.127, 7.182, 5.5], [-7.888, 3.269, 5.5], [-5.64, 7.182, 5.5], [-3.375, 3.269, 5.5], [-5.665, 4.557, 5.5], [-3.401, 0.644, 5.5], [-1.153, 4.557, 5.5], [-7.913, 0.644, 5.5], [-6.777, 3.913, 7.746], [-4.513, 0.0, 7.746], [-2.264, 3.913, 7.746], [0.0, 0.0, 7.746], [-4.511, 5.224, 7.746], [-2.246, 1.312, 7.746], [-9.023, 5.224, 7.746], [-6.759, 1.312, 7.746], [-2.283, 6.514, 7.746], [-0.018, 2.601, 7.746], [-6.796, 6.514, 7.746], [-4.531, 2.601, 7.746], [-3.4, 5.872, 10.017], [-1.134, 1.956, 10.017], [-7.912, 5.871, 10.019], [-5.646, 1.954, 10.017], [-1.128, 7.184, 9.996], [-7.887, 3.271, 10.007], [-5.638, 7.185, 10.014], [-3.378, 3.271, 10.0], [-5.664, 4.557, 10.001], [-3.405, 0.644, 10.016], [-1.156, 4.559, 10.011], [-7.916, 0.646, 9.998], [-6.751, 3.908, 12.22], [-4.53, 7.826, 12.249], [-2.295, 3.917, 12.222], [-9.046, 7.826, 12.233], [-4.518, 5.222, 12.251], [-2.228, 1.283, 12.222], [-9.033, 5.191, 12.245], [-6.808, 1.319, 12.214], [-2.233, 6.509, 12.215], [-0.005, 2.639, 12.24], [-6.814, 6.551, 12.221], [-4.529, 2.61, 12.253], [-1.664, 7.83, 14.562], [-1.53, 11.747, 14.712], [-4.555, 7.836, 14.862], [-4.557, 11.743, 14.618], [-7.454, 7.833, 14.564], [-7.612, 11.749, 14.691], [-0.074, 9.677, 14.505], [-0.039, 5.99, 14.512], [-3.17, 9.811, 14.288], [-3.172, 5.861, 14.302], [-5.931, 9.809, 14.311], [-5.922, 5.85, 14.298], [-1.577, 9.806, 16.548], [-1.567, 5.871, 16.542], [-4.554, 9.783, 16.563], [-4.559, 5.895, 16.563], [-7.556, 9.804, 16.533], [-7.531, 5.873, 16.54], [-0.047, 7.834, 16.607], [-0.048, 11.755, 16.675], [-2.985, 7.834, 16.709], [-3.09, 11.757, 16.69], [-6.127, 7.847, 16.706], [-6.044, 11.744, 16.679], [-1.549, 7.844, 18.663], [-1.557, 11.756, 18.663], [-4.557, 7.844, 18.663], [-4.566, 11.756, 18.663], [-7.566, 7.844, 18.663], [-7.574, 11.756, 18.663], [-0.049, 9.8, 18.663], [-0.04, 5.887, 18.663], [-3.057, 9.8, 18.663], [-3.049, 5.887, 18.663], [-6.066, 9.8, 18.663], [-6.057, 5.887, 18.663], [-1.553, 9.8, 20.718], [-1.545, 5.887, 20.718], [-4.561, 9.8, 20.718], [-4.553, 5.887, 20.718], [-7.57, 9.8, 20.718], [-7.562, 5.887, 20.718], [-0.045, 7.844, 20.718], [-0.053, 11.756, 20.718], [-3.053, 7.844, 20.718], [-3.061, 11.756, 20.718], [-6.061, 7.844, 20.718], [-6.07, 11.756, 20.718]]}, "structure_relaxed_by_DFT": {"cell_angstrom": [[-0.016, 7.826, 0.0], [-9.025, 0.0, 0.0], [0.0, 0.0, 26.218]], "elements": ["Mo", "Mo", "Mo", "Mo", "Si", "Si", "Si", "Si", "Si", "Si", "Si", "Si", "Mo", "Mo", "Mo", "Mo", "Si", "Si", "Si", "Si", "Si", "Si", "Si", "Si", "Mo", "Mo", "Mo", "Mo", "Si", "Si", "Si", "Si", "Si", "Si", "Si", "Si", "Mo", "Mo", "Mo", "Mo", "Si", "Si", "Si", "Si", "Si", "Si", "Si", "Si", "Zn", "Zn", "Zn", "Zn", "Zn", "Zn", "Cu", "Cu", "Cu", "Cu", "Cu", "Cu", "Zn", "Zn", "Zn", "Zn", "Zn", "Zn", "Cu", "Cu", "Cu", "Cu", "Cu", "Cu", "Zn", "Zn", "Zn", "Zn", "Zn", "Zn", "Cu", "Cu", "Cu", "Cu", "Cu", "Cu", "Zn", "Zn", "Zn", "Zn", "Zn", "Zn", "Cu", "Cu", "Cu", "Cu", "Cu", "Cu"], "positions_angstrom": [[-3.395, 5.869, 5.577], [-1.13, 1.956, 5.577], [-7.908, 5.869, 5.577], [-5.643, 1.956, 5.577], [-1.127, 7.182, 5.5], [-7.888, 3.269, 5.5], [-5.64, 7.182, 5.5], [-3.375, 3.269, 5.5], [-5.665, 4.557, 5.5], [-3.401, 0.644, 5.5], [-1.153, 4.557, 5.5], [-7.913, 0.644, 5.5], [-6.777, 3.913, 7.746], [-4.513, 0.0, 7.746], [-2.264, 3.913, 7.746], [0.0, 0.0, 7.746], [-4.511, 5.224, 7.746], [-2.246, 1.312, 7.746], [-9.023, 5.224, 7.746], [-6.759, 1.312, 7.746], [-2.283, 6.514, 7.746], [-0.018, 2.601, 7.746], [-6.796, 6.514, 7.746], [-4.531, 2.601, 7.746], [-3.396, 5.876, 9.986], [-1.127, 1.955, 10.01], [-7.912, 5.871, 10.013], [-5.642, 1.95, 9.987], [-1.124, 7.179, 10.004], [-7.894, 3.267, 10.02], [-5.644, 7.181, 10.026], [-3.383, 3.26, 10.004], [-5.657, 4.566, 10.0], [-3.394, 0.644, 10.026], [-1.146, 4.559, 10.023], [-7.916, 0.647, 10.005], [-6.725, 3.905, 12.179], [-4.523, 7.825, 12.248], [-2.312, 3.922, 12.184], [-9.042, 7.827, 12.233], [-4.516, 5.215, 12.241], [-2.218, 1.282, 12.227], [-9.026, 5.172, 12.322], [-6.804, 1.337, 12.219], [-2.231, 6.486, 12.218], [-0.006, 2.654, 12.314], [-6.816, 6.548, 12.227], [-4.529, 2.613, 12.246], [-1.759, 7.804, 14.484], [-1.482, 11.76, 14.626], [-4.557, 7.832, 14.813], [-4.552, 11.741, 14.552], [-7.371, 7.856, 14.486], [-7.676, 11.735, 14.594], [-0.13, 9.597, 14.508], [-0.014, 6.066, 14.517], [-3.172, 9.825, 14.246], [-3.195, 5.836, 14.262], [-5.907, 9.83, 14.275], [-5.921, 5.827, 14.258], [-1.59, 9.804, 16.507], [-1.572, 5.875, 16.482], [-4.55, 9.796, 16.508], [-4.564, 5.879, 16.509], [-7.553, 9.8, 16.465], [-7.522, 5.876, 16.494], [-0.048, 7.837, 16.508], [-0.047, 11.756, 16.601], [-3.01, 7.833, 16.666], [-3.073, 11.758, 16.62], [-6.106, 7.85, 16.66], [-6.065, 11.742, 16.598], [-1.548, 7.841, 18.591], [-1.556, 11.753, 18.591], [-4.557, 7.841, 18.591], [-4.565, 11.753, 18.591], [-7.565, 7.841, 18.591], [-7.573, 11.753, 18.591], [-0.048, 9.797, 18.591], [-0.04, 5.884, 18.591], [-3.057, 9.797, 18.591], [-3.048, 5.884, 18.591], [-6.065, 9.797, 18.591], [-6.057, 5.884, 18.591], [-1.552, 9.797, 20.646], [-1.544, 5.884, 20.646], [-4.561, 9.797, 20.646], [-4.553, 5.884, 20.646], [-7.569, 9.797, 20.646], [-7.561, 5.884, 20.646], [-0.044, 7.841, 20.646], [-0.052, 11.753, 20.646], [-3.052, 7.841, 20.646], [-3.061, 11.753, 20.646], [-6.061, 7.841, 20.646], [-6.069, 11.753, 20.646]]}, "run_times": ["search of a film's placings with PET-MAD (96 atoms): 67 s on 16 vCPUs (AMD EPYC).", "r²SCAN+rVV10 relaxation of a slab, 5 runs (48 to 96 atoms): 27 to 207 s each on 16 vCPUs (AMD EPYC, Intel Xeon)."]}